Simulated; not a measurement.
{"formula": "LiCmP4O12", "space_group": "C2/c", "property": "relaxed structure and formation energy", "method": {"name": "r²SCAN", "program": "dft", "known_error": "On compounds of Pa to Cm in our tests, with or without rVV10, it missed over 50 measured formation enthalpies by 0.07 to 0.08 eV per atom and 147 volumes by 2.2% on average."}, "notes": ["DFT took every step of the relaxation. No distortion of lower symmetry was looked for, except any that an order of spins or orbitals brings, so the crystal may be unstable against one.", "The values with spin–orbit coupling rest on a further run, with no atom moved and the spins started along c. All the others leave it out. With Pa to Cm we haven't tested the coupling's effect on the formation energy against measurement, and it can differ much between functionals and between programs.", "The hull is built from a list of measured and predicted phases of these elements, in the same method. Most of those were relaxed by a learned potential and then loosely by DFT, which in a few left the potential's cell as it was.", "In our tests the cohesive energies of Th to Cm missed by up to 1 eV per atom.", "The density takes Cm's mass number as 247.", "A label such as P1 counts that element's sites, in the structure's order.", "Rough estimates, from structures that learned potentials relaxed, put some other structures of this formula higher, and DFT didn't calculate them.", "Nearly all the compounds of Cm from which the hull is built are copies of like elements' compounds, so a missing competing phase is likelier than usual.", "Curium has no stable isotope, so this crystal is radioactive.", "The gap in r²SCAN is typically 20 to 30% too narrow, by our tests.", "With spin–orbit coupling a gap in r²SCAN is usually too narrow, so it needn't be nearer the real one than the gap without.", "r²SCAN can choose the wrong magnetic order, or give one to a crystal that really has none."], "caution": "Some of these results are doubtful; see the notes after them.", "values": {"formation_energy_eV_per_atom": -2.63, "energy_above_hull_meV_per_atom": 0, "cohesive_energy_eV_per_atom": 5.57, "band_gap_eV": 4.83, "gap_is_direct": false, "least_direct_gap_eV": 5.79, "density_g_per_cm3": 4.14, "volume_Å3_per_atom": 12.69, "magnetic_order": "ferromagnetic", "kind_of_order_is_decided_in_this_method": false, "net_moment_μB_per_formula_unit": 7.0, "formation_energy_with_spin_orbit_eV_per_atom": -2.625, "band_gap_with_spin_orbit_eV": 3.95, "dimensions_of_bonding": 3, "is_polar": false, "nearest_neighbours_Å": {"P–O": 1.49, "Li–O": 1.95, "Cm–O": 2.37}, "neighbours": {"Li": "4 O (2 at 1.95 and 2 at 1.97 Å) [LiO₄, with angles of 86, 91, 118 and 124°]", "Cm": "8 O at 2.37 to 2.57 Å [distorted CmO₈ triangular dodecahedron]", "P1 and P2": "4 O at 1.49 to 1.60 Å", "O1 and O2": "1 P at 1.49 to 1.50 Å, 1 Li at 1.95 to 1.97 Å and 1 Cm at 2.48 to 2.57 Å", "O3 and O4": "1 P at 1.49 Å and 1 Cm at 2.37 to 2.42 Å", "O5 and O6": "2 P at 1.59 to 1.60 Å (133° apart)"}, "shortest_distances_of_other_pairs_Å": {"Li–Cm": 3.51}, "lowest_mixture_of_other_formulas": [{"formula": "CmP3O9", "space_group": "C222_1", "share_of_atoms": 0.722, "formation_energy_eV_per_atom": -2.666, "structure_is_by_analogy": true}, {"formula": "LiPO3", "space_group": "C2/c", "share_of_atoms": 0.278, "formation_energy_eV_per_atom": -2.458, "structure_is_from": "our own calculations"}], "energy_above_that_mixture_meV_per_atom": -22}, "structure": {"cell": {"a": 16.47, "b": 7.062, "c": 9.761, "beta": 126.41}, "sites": [["Li", "4e", 0, 0.2029, 0.25], ["Cm", "4e", 0, 0.7006, 0.25], ["P", "8f", 0.1384, 0.0567, 0.6132], ["P", "8f", 0.1482, 0.3436, 0.1994], ["O", "8f", 0.0653, 0.0063, 0.4285], ["O", "8f", 0.073, 0.4044, 0.2291], ["O", "8f", 0.1147, 0.2199, 0.6803], ["O", "8f", 0.1303, 0.3863, 0.0345], ["O", "8f", 0.1593, 0.1194, 0.2319], ["O", "8f", 0.2442, 0.0849, 0.6433]], "relaxed_in": "r²SCAN", "before_relaxation": {"source": "a guess, made by putting other elements into another crystal's structure, with its cell estimated from like compounds, by learned potentials and a fit to DFT's volumes", "space_group": "C2/c", "cell": {"a": 16.464, "b": 7.117, "c": 9.75, "beta": 126.22}, "sites": [["Li", "4e", 0, 0.2061, 0.25], ["Cm", "4e", 0, 0.7023, 0.25], ["P", "8f", 0.1373, 0.0545, 0.6151], ["P", "8f", 0.146, 0.3459, 0.1951], ["O", "8f", 0.0682, 0.0099, 0.4301], ["O", "8f", 0.0741, 0.4106, 0.231], ["O", "8f", 0.111, 0.2107, 0.6827], ["O", "8f", 0.1238, 0.3853, 0.0266], ["O", "8f", 0.156, 0.125, 0.2279], ["O", "8f", 0.2454, 0.0856, 0.6549]]}}, "notes_on_the_results": {"notes": ["The lowest orders that were compared lie within 1 meV per magnetic atom of each other, so in this method the crystal would order only below about 10 K, if at all, unless other pairs of spins couple more strongly.", "Through its 4 O, Li shares edges with 2 Cm, and corners with 4 P. Through its 8 O, Cm shares edges with 2 Li, and corners with 8 P. Through its 4 O, each P shares corners with 1 Li, 2 Cm and 2 P (P–O–P 133°).", "The formation energy is relative to bcc Li, antiferromagnetic distorted double hcp Cm, black P (measured enthalpies usually start from red P or else from white P, which lies higher) and O₂ molecules.", "The relaxed crystal is itself among the listed phases, one built by analogy with a form of LiGdP₄O₁₂.", "The magnetic order is undecided, since the lowest states are too close to rank with confidence.", "The gap depends on the order: in r²SCAN and on the same k-points, another state, with opposed spins and no net moment, has a gap that is 0.05 eV wider.", "The band gap runs from the top of the valence bands at Γ in the majority spin to the bottom of the conduction bands at the zone-boundary point k = (0.5, 0.5, 0) in the other. The least direct gap within one spin lies at a point near k = (0, 0.22, 0). Here k is in the reciprocal axes of the conventional cell."]}, "run_times": {"relaxation_and_ground_state": ["r²SCAN single point, 15 runs (spin-polarised): from 12 s (36 atoms, 36 k-points, light settings) to 2.0 min (36 atoms, 96 k-points) on 16 vCPUs, summing to 12 min.", "r²SCAN relaxation (36 atoms, 24 k-points, spin-polarised, 12 steps): 3.6 min on 16 vCPUs (Intel Xeon).", "r²SCAN single point with band energies, 3 runs (36 atoms, spin-polarised): from 47 s (16 k-points, bands at 18 k-points) to 2.7 min (96 k-points, bands at 78 k-points) on 16 vCPUs, summing to 4.3 min.", "r²SCAN+SOC single point with band energies, 2 runs (36 atoms, 16 k-points): 4.2 min (bands at 18 k-points) and 29 min (with a search for the band edges over many further k-points) on 16 vCPUs (Intel Xeon).", "Together these used 14 vCPU-hours."]}}